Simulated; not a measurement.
{"formula": "Mg2TeSe", "space_group": "Cm", "property": "electronic permittivity and Born charges", "method": {"name": "HSE06 perturbation theory, with the ions held, on the structure from r²SCAN+rVV10", "program": "dft", "known_error": "In our tests of HSE06 on 19 crystals without moments, the electronic permittivity was typically 2% from the measured one, and at worst 35% too low."}, "notes": ["Those differ slightly, which adds to the error of any difference between the runs, and can by itself fail a check.", "The indices and the reflectance, at normal incidence, hold well below the gap and above the vibrations, and the polarisability is by Clausius and Mossotti's relation. A single permittivity is a mean over directions, and the single index and the reflectance follow from the mean electronic permittivity. The principal indices are listed lowest first, and the birefringence is their spread.", "Tensors have x along a and y in the plane of a and b, and a Born tensor is that of the atom at its site's listed position, with a row for each direction of the field. An element's sites are numbered in the structure's order.", "The structure's stability wasn't tested in HSE06.", "The values leave out spin–orbit coupling.", "The remaining notes are on the crystal's structure and ground state.", "The gap in r²SCAN+rVV10 is typically 20 to 30% too narrow, by our tests.", "With spin–orbit coupling a gap in r²SCAN+rVV10 is usually too narrow, so it needn't be nearer the real one than the gap without."], "caution": "Some of these results are doubtful; see the notes after them.", "structure": {"cell": {"a": 14.476, "b": 4.377, "c": 7.567, "beta": 100.3}, "sites": [["Mg", "2a", 0, 0, 0], ["Mg", "2a", 0.2345, 0, 0.7426], ["Mg", "2a", 0.4795, 0, 0.4596], ["Mg", "2a", 0.7451, 0, 0.2121], ["Te", "2a", 0.4294, 0, 0.7971], ["Te", "2a", 0.6741, 0, 0.5307], ["Se", "2a", 0.1814, 0, 0.0488], ["Se", "2a", 0.9257, 0, 0.2862]], "relaxed_in": "r²SCAN+rVV10", "starting_structure": "a calculated one from the Alexandria database"}, "values": {"electronic_permittivity": 4.64, "refractive_index": 2.15, "principal_refractive_indices": [2.152, 2.153, 2.155], "birefringence": 0.003, "reflectance_below_the_gap": 0.134, "electronic_polarisability_Å3_per_formula_unit": 15.4, "electronic_permittivity_tensor": [[4.64, 0, 0], [0, 4.64, 0], [0, 0, 4.63]], "born_charges_e": [{"site": "Mg1", "mean": 1.91, "tensor": [[1.9, 0, 0.05], [0, 1.91, 0], [-0.01, 0, 1.93]]}, {"site": "Mg2", "mean": 1.88, "tensor": [[1.9, 0, 0.03], [0, 1.86, 0], [0.04, 0, 1.88]]}, {"site": "Mg3", "mean": 1.94, "tensor": [[1.94, 0, -0.04], [0, 1.93, 0], [0, 0, 1.94]]}, {"site": "Mg4", "mean": 1.96, "tensor": [[1.96, 0, -0.05], [0, 1.96, 0], [-0.05, 0, 1.97]]}, {"site": "Te1", "mean": -1.82, "tensor": [[-1.8, 0, -0.02], [0, -1.79, 0], [-0.09, 0, -1.86]]}, {"site": "Te2", "mean": -1.82, "tensor": [[-1.82, 0, -0.04], [0, -1.79, 0], [0.02, 0, -1.85]]}, {"site": "Se1", "mean": -2.03, "tensor": [[-2.03, 0, 0.06], [0, -2.05, 0], [-0.01, 0, -2.01]]}, {"site": "Se2", "mean": -2.03, "tensor": [[-2.04, 0, 0.02], [0, -2.05, 0], [0.09, 0, -2.0]]}]}, "ground_state": {"method": "r²SCAN+rVV10", "program": "dft", "energy_above_hull_meV_per_atom": 26, "magnetic_order": "none"}, "notes_on_the_results": {"notes": ["The field's k-mesh was a little too coarse. So HSE06's response is corrected by two thirds of the change that r²SCAN shows from that mesh to a converged one, since HSE06's electronic permittivity changed by about that share in our tests. Uncorrected, the mean electronic permittivity is 4.50."]}, "run_times": {"this_property": ["HSE06 single point (8 atoms, 16 k-points): 13 s on 16 vCPUs (AMD EPYC).", "HSE06 DFPT permittivity and Born charges with their ground state (8 atoms, 16 k-points): 7.0 min on 16 vCPUs (AMD EPYC).", "r²SCAN DFPT permittivity and Born charges with their ground state (8 atoms, 16 k-points): 86 s on 4 vCPUs (AMD EPYC).", "r²SCAN DFPT permittivity and Born charges with their ground state (8 atoms, 72 k-points, further k-points of its own for the field's response): 25 s on 16 vCPUs (AMD EPYC).", "Together these used 2.1 vCPU-hours."]}}